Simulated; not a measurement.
{"formula": "ScRh2Si", "space_group": "Cmcm", "property": "Bader charges", "method": {"name": "r²SCAN, with Bader's analysis of the density", "program": "our DFT code", "known_error": "In our tests on over 100 crystals, our DFT code's and VASP's mean charges of an element differed by 0.01 e in the median, and by about 0.3 e at most, in perchlorates, where our DFT code's match a calculation with all the electrons."}, "notes": ["A Bader charge is not an oxidation state: in a salt it's usually smaller, and in an alloy it also counts how the atoms share the space.", "Our own script averages the atoms' charges, and gives any maximum of the density on a bond between two like atoms of a non-metal or metalloid to those atoms.", "Electrons between the atoms, as in an electride, count as an atom's unless the density has a maximum there."], "values": {"mean_charges_e": {"Sc": 1.61, "Rh": -1.05, "Si": 0.5}, "mean_basin_volumes_Å3": {"Sc": 9.9, "Rh": 18.9, "Si": 11.8}}, "structure": {"cell": {"a": 3.082, "b": 10.729, "c": 7.208}, "sites": [["Sc", "4c", 0, 0.0294, 0.25], ["Rh", "8f", 0, 0.3628, 0.044], ["Si", "4c", 0, 0.7562, 0.25]], "relaxed_in": "r²SCAN", "starting_structure": "a calculated one from the Open Quantum Materials Database"}, "ground_state": {"method": "r²SCAN", "program": "our DFT code", "energy_above_hull_meV_per_atom": 43, "magnetic_order": "none"}, "run_times": {"this_property": ["Our DFT code, r²SCAN single point with Bader charges (8 atoms, 864 k-points): 35 s on 4 vCPUs (AMD EPYC)."]}}